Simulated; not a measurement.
{"formula": "NdPdScTe3", "space_group": "P2_1/m", "property": "orbital make-up of the electronic states", "method": {"name": "r²SCAN+rVV10, with Löwdin's projections of the states", "program": "our DFT code", "known_error": "In our tests on 61 crystals, our DFT code and VASP agreed within 0.05 eV on a centre and 1 point on a share nine times in ten, but another choice of orbitals often changes a share by 10 to 60% of itself, and typically moves a centre by 0.1 eV, or by 0.3 for an early metal's d and 0.7 for a metal's p."}, "notes": ["Our DFT code projects the states on free atoms' orbitals, made orthogonal by Löwdin's method, and our own script averages over energy, so counts and shares are approximate.", "A shell's centre is the mean energy of the middle 80% of its filled states, over all its element's atoms, and its marks are the means around their 10% and 90% points. Its count includes its share of the bonds, so a formally empty shell has one too.", "Energies are from the Fermi level, and states are counted down to −12 eV, or −17 for Nd 5d, Sc 3d, Te 5s and Te 5p. A shell may have gaps between its marks, so its centre is a mean and needn't be a level. Weight in a distant band can pull a mark far out, and the centre too.", "Densities of states are of both spins, and are converged to about 5%, except beside narrow peaks and in dips. Those at the Fermi level are averaged over about 0.1 eV, so beside a steep edge they take in its tail.", "The rest of the states lies in shells that aren't named, such as most elements' outer s, or in no orbital, as between the atoms. Most metals' empty p shells aren't projected on, so their neighbours' counts and shares take in part of that weight.", "The d shells of Nd and Sc are wide enough to take in part of the neighbours' states, so their weight in the filled states and at the Fermi level can be too high.", "These states are calculated without spin–orbit coupling, which would split Te 5p.", "The remaining notes are on the crystal's structure and ground state.", "Nd is calculated as trivalent, with its 4f electrons held in the core, so their moment and levels are left out. Its PAW file is pslibrary's, regenerated with an added f projector that was set by agreement with VASP.", "The ground state's values with spin–orbit coupling are our DFT code's without it, plus the changes that VASP finds in r²SCAN, since our DFT code can't add it with our PAW files that hold 4f electrons in the core."], "caution": "The crystal's structure or ground state is in some doubt; see the notes after the results.", "structure": {"cell": {"a": 7.861, "b": 4.15, "c": 10.002, "beta": 102.96}, "sites": [["Nd", "2e", 0.2108, 0.25, 0.2955], ["Pd", "2e", 0.0854, 0.25, 0.5925], ["Sc", "2e", 0.6855, 0.25, 0.179], ["Te", "2e", 0.0742, 0.25, 0.8587], ["Te", "2e", 0.5857, 0.25, 0.8642], ["Te", "2e", 0.7094, 0.25, 0.464]], "relaxed_in": "r²SCAN+rVV10", "starting_structure": "a calculated one from the Alexandria database"}, "values": {"filled_shells": {"Nd 5d": {"electrons_per_atom": 2.1, "centre_eV": null, "lower_mark_eV": null, "upper_mark_eV": -0.9}, "Pd 4d": {"electrons_per_atom": 9.4, "centre_eV": -2.7, "lower_mark_eV": -4.5, "upper_mark_eV": -1.1}, "Sc 3d": {"electrons_per_atom": 1.8, "centre_eV": -2.78, "lower_mark_eV": null, "upper_mark_eV": -1.1}, "Te 5s": {"electrons_per_atom": 1.7, "centre_eV": -11.69, "lower_mark_eV": -12.2, "upper_mark_eV": -9.7}, "Te 5p": {"electrons_per_atom": 4.5, "centre_eV": -3.32, "lower_mark_eV": -5.0, "upper_mark_eV": -1.3}}, "states_at_the_fermi_level_per_eV_per_atom": 0.063, "mean_states_per_eV_per_atom_in_ranges_from_the_fermi_level": {"−1.5 to 0 eV": 0.49, "−0.3 to 0 eV": 0.082, "0 to 0.3 eV": 0.066, "0 to 1.5 eV": 0.52}, "shares_at_the_fermi_level_percent": {"Te 5p": 29, "Sc 3d": 23, "Nd 5d": 23, "Pd 4d": 19, "Te 5s": 1, "the rest": 5}, "states_at_the_fermi_level_per_eV_per_atom_of_its_element": {"Nd 5d": 0.085, "Pd 4d": 0.072, "Sc 3d": 0.086, "Te 5s": 0.001, "Te 5p": 0.037}}, "ground_state": {"method": "r²SCAN+rVV10", "program": "our DFT code", "energy_above_hull_meV_per_atom": 0, "magnetic_order_without_4f_moments": "none"}, "notes_on_the_results": {"notes": ["Part of Nd 5d lies far down, among the s bands, which pull its lower mark down to −8.8 eV, and can pull its centre too, which comes out at −3.20 eV, so neither is given as a value.", "Part of Sc 3d lies far down, among the s bands, which pull its lower mark down to −7.3 eV, so that isn't given as a value.", "Within 1.5 eV of the Fermi level the density of states, per eV and atom and averaged over about 0.1 eV, is highest (1.34) at +1.40 eV. Within 1.5 eV of the Fermi level it is lowest (0.049) at +0.05 eV.", "The remaining notes are on the crystal's structure and ground state.", "The ground state's bands, in r²SCAN+rVV10, touch or overlap only slightly, and that functional can close a real gap."]}, "run_times": {"this_property": ["Our DFT code, r²SCAN+rVV10 single point with density of states (12 atoms, 180 k-points, 1,008-point k-mesh for the density of states): 97 s on 16 vCPUs (Intel Xeon)."]}}